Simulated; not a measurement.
{"formula": "K3Tm3US8", "space_group": "R-3m", "property": "band gap", "method": {"name": "HSE06, without phonons or spin–orbit coupling", "program": "Our DFT code (and our DFT code for the ground state's spin–orbit coupling)", "known_error": "We have no test on such magnets, and in our tests on four magnetic dioxides of actinides HSE06 missed the measured gap by 0.3 eV on average."}, "notes": ["Whether the gap is direct is judged in the zone of the magnetic cell, which is twice as large as the crystal's primitive cell and folds its bands.", "Real 4f levels can lie within the gap, and absorb light below it.", "Spin–orbit coupling, which is left out, splits a partly filled f shell, and may change this gap markedly.", "The remaining notes are on the crystal's structure and ground state.", "Tm is calculated as trivalent, with its 4f electrons held in the core, so their moment and levels are left out. Its PAW file is pslibrary's, regenerated with an added f projector that was set by agreement with VASP.", "Tm's empty 4f level may really lie below the conduction band, and narrow the gap.", "A partly filled 5f shell has several states in r²SCAN, and a calculation can end in one that is up to 0.1 eV per atom above the lowest, with another gap and another ranking of the magnetic orders.", "The ground state's moments on uranium are the spins alone, without the orbital moments that spin–orbit coupling brings. The real moments on uranium, and their order, may be quite different, or they may vanish.", "r²SCAN puts the filled 5f levels of uranium too high and the empty ones too low, so the real gap may be much wider than r²SCAN's.", "r²SCAN+rVV10 can choose the wrong magnetic order, or give one to a crystal that really has none."], "caution": "The crystal's structure or ground state is in some doubt; see the notes after the results.", "values": {"band_gap_eV": 2.76, "gap_type": "indirect", "least_direct_gap_eV": 2.79, "band_gap_with_spin_orbit_eV": null}, "structure": {"cell": {"a": 7.913, "c": 22}, "sites": [["K", "9d", 0.5, 0, 0.5], ["Tm", "9e", 0.5, 0, 0], ["U", "3a", 0, 0, 0], ["S", "6c", 0, 0, 0.2668], ["S", "18h", 0.1674, 0.8326, 0.0662]], "relaxed_in": "r²SCAN+rVV10", "starting_structure": "a calculated one from the Alexandria database"}, "ground_state": {"method": "r²SCAN+rVV10", "program": "Our DFT code, and our DFT code for spin–orbit coupling", "energy_above_hull_meV_per_atom": 16, "band_gap_eV": 0.92, "band_gap_with_spin_orbit_eV": 0.82, "magnetic_order_without_4f_moments": "antiferromagnetic"}, "notes_on_the_results": {"notes": ["HSE06 with spin–orbit coupling isn't set up here for magnets. The change that the coupling makes in r²SCAN+rVV10 would leave a gap of 2.66 eV, but what it does to this partly filled shell there needn't hold in HSE06.", "The remaining notes are on the crystal's structure and ground state.", "A distortion to a lower symmetry strains the crystal by up to 0.2%, which is averaged out in the structure that is given.", "The earlier builds can't add it with PAW files that hold 4f electrons in the core. The runs started from the ground state's moments, but not from its filling of the f orbitals, and may have ended in another. The two runs' gaps are 0.89 eV with the coupling and 0.99 eV without it, and the gap that is given adds that change to the ground state's own. The run with the coupling was started afresh, and also from the state without it. The starts ended within 0.1 meV per atom of each other, and the first is given. The spins' common axis was held where it started, and another may be lower in energy."]}, "run_times": {"this_property": ["Our DFT code, HSE06 single point with band energies, 2 runs (30 atoms, 12 k-points, bands at 6 k-points, spin-polarised): 49 to 50 min each on 32 vCPUs (Intel Xeon).", "Our DFT code, PBEsol+U single point, 2 runs (30 atoms, 4 k-points, spin-polarised): 25 s to 11 min each on 4 vCPUs (Intel Xeon).", "Our DFT code, PBEsol+U search for the lowest filling of the orbitals (30 atoms, 4 k-points, spin-polarised, light settings): 8.0 min on 4 vCPUs (Intel Xeon).", "Together these used 54 vCPU-hours."]}}